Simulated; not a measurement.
{"formula": "NaAc2MnO6", "space_group": "P2_1/c", "property": "relaxed structure and formation energy", "method": {"name": "r²SCAN+U (U = 1.7 eV on Mn)", "program": "dft", "known_error": "On oxides and halides with a U in our tests, it missed measured formation enthalpies by 0.03 eV per atom and volumes by 1% on average."}, "notes": ["A learned potential took the relaxation's first steps, and DFT finished it. No distortion of lower symmetry was looked for, except any that an order of spins or orbitals brings, so the crystal may be unstable against one.", "The values with spin–orbit coupling rest on a further run, with no atom moved and the spins started along c. All the others leave it out.", "The hull is built from a list of measured and predicted phases of these elements, in the same method. Most of those were relaxed by a learned potential and then loosely by DFT, which in a few left the potential's cell as it was.", "The energies of the metals with a U, and of O₂, F₂ and Cl₂, each have a shift that is fitted to measured formation enthalpies.", "The states at the Fermi level are averaged over about 0.1 eV.", "A label such as O1 counts that element's sites, in the structure's order.", "The formation energy is relative to bcc Na, Mn's fitted energy, fcc Ac and O₂'s fitted energy.", "Our list of phases has no other structure of this formula, so none was compared.", "Actinium has no stable isotope, so this crystal is radioactive.", "r²SCAN+U can choose the wrong magnetic order, or give one to a crystal that really has none."], "caution": "Some of these results are doubtful; see the notes after them.", "values": {"formation_energy_eV_per_atom": -2.754, "energy_above_hull_meV_per_atom": 62, "band_gap_eV": 0.0, "states_at_fermi_level_per_eV_per_atom": 0.65, "unenhanced_sommerfeld_coefficient_mJ_per_K2_per_mol_of_atoms": 1.53, "density_g_per_cm3": 7.88, "volume_Å3_per_atom": 13.23, "magnetic_order": "ferromagnetic", "kind_of_order_is_decided_in_this_method": true, "net_moment_μB_per_formula_unit": 2.0, "formation_energy_with_spin_orbit_eV_per_atom": -2.754, "band_gap_with_spin_orbit_eV": 0.0, "states_at_fermi_level_with_spin_orbit_per_eV_per_atom": 0.65, "dimensions_of_bonding": 3, "is_polar": false, "nearest_neighbours_Å": {"Mn–O": 1.89, "Na–O": 2.22, "Ac–O": 2.52}, "neighbours": {"Na": "6 O (2 at 2.22 and 4 at 2.25 Å) [NaO₆ octahedron]", "Mn": "6 O (4 at 1.89 and 2 at 1.90 Å) [MnO₆ octahedron]", "Ac": "10 O (8 at 2.52 to 2.80 and 2 at 3.23 to 3.26 Å) [2 more O at 3.45 to 3.46 Å]", "O1": "1 Mn at 1.89 Å, 1 Na at 2.25 Å and 3 Ac (1 at 2.53, 1 at 2.76 and 1 at 2.80 Å)", "O2": "1 Mn at 1.90 Å, 1 Na at 2.25 Å and 3 Ac (1 at 2.54, 1 at 2.77 and 1 at 2.79 Å)", "O3": "1 Mn at 1.89 Å, 1 Na at 2.22 Å and 4 Ac (2 at 2.52 to 2.57 and 2 at 3.23 to 3.26 Å)"}, "shortest_distances_of_other_pairs_Å": {"Na–Ac": 3.31, "Mn–Ac": 3.32, "Ac–Ac": 4.0}, "lowest_mixture_of_other_formulas": [{"formula": "NaAc3Mn2O9", "space_group": "P-3m1", "share_of_atoms": 0.5, "formation_energy_eV_per_atom": -2.944, "structure_is_from": "Alexandria"}, {"formula": "Ac2O2(O2)", "space_group": "C2/m", "share_of_atoms": 0.3, "formation_energy_eV_per_atom": -3.186, "structure_is_by_analogy": true}, {"formula": "Na2MnO3", "space_group": "C2/m", "share_of_atoms": 0.2, "formation_energy_eV_per_atom": -1.938, "structure_is_from": "the Materials Project"}], "energy_above_that_mixture_meV_per_atom": 62}, "structure": {"cell": {"a": 5.702, "b": 5.757, "c": 9.87, "beta": 125.26}, "sites": [["Na", "2a", 0, 0, 0], ["Mn", "2d", 0.5, 0, 0.5], ["Ac", "4e", 0.2424, 0.0423, 0.7493], ["O", "4e", 0.1967, 0.188, 0.4644], ["O", "4e", 0.2764, 0.7312, 0.4619], ["O", "4e", 0.3409, 0.0183, 0.271]], "relaxed_in": "r²SCAN+U (U = 1.7 eV on Mn)", "before_relaxation": {"source": "a calculated one from the Alexandria database", "space_group": "P2_1/c", "cell": {"a": 5.705, "b": 5.999, "c": 9.907, "beta": 124.84}, "sites": [["Na", "2a", 0, 0, 0], ["Mn", "2d", 0.5, 0, 0.5], ["Ac", "4e", 0.2356, 0.0601, 0.7481], ["O", "4e", 0.1815, 0.1757, 0.4612], ["O", "4e", 0.2791, 0.7275, 0.4515], ["O", "4e", 0.3549, 0.0314, 0.2713]]}}, "notes_on_the_results": {"notes": ["Through its 6 O, Na shares faces with 4 Ac, edges with 4 Ac, and corners with 6 Mn. Through its 6 O, Mn shares faces with 4 Ac, edges with 4 Ac, and corners with 6 Na. Through its 10 O, Ac shares faces with 2 Na, 2 Mn and 2 Ac, edges with 2 Na, 2 Mn and 4 Ac, and corners with 8 Ac.", "Occupations of the d shells' natural orbitals, out of 1 for each spin, with U = 1.7 eV on Mn: Mn, majority 0.99, 0.98, 0.94, 0.51, 0.50 and minority 0.34, 0.33, 0.13 × 2, 0.12.", "The electrons with a U may settle in several states, and this is the lowest that a search found in this cell.", "The crystal comes out as a metal with its U, which suits insulators: a U favours moments, and an order of charges or orbitals that would open a gap can be missed."]}, "run_times": {"relaxation_and_ground_state": ["The learned potential PET-OMat, first guess at the structure, which DFT may not use (20 atoms): 9 s on 4 vCPUs (AMD EPYC).", "r²SCAN+U single point, 13 runs (20 atoms): from 33 s (24 k-points, spin-polarised, light settings) to 2.8 min (36 k-points, spin-polarised) on 4 vCPUs (Intel Xeon), summing to 15 min.", "r²SCAN+U single point, 22 runs (spin-polarised): from 17 s (20 atoms, 72 k-points, light settings) to 5.4 min (80 atoms, 18 k-points, light settings) on 16 vCPUs, summing to 31 min.", "r²SCAN+U single point, 3 runs (spin-polarised): from 5.8 min to 12 min (both of those: 40 atoms, 240 k-points) on 32 vCPUs (Intel Xeon), summing to 29 min.", "r²SCAN+U search for the lowest filling of the orbitals, 2 runs (20 atoms, 12 k-points, spin-polarised, light settings): 28 to 33 s each on 4 vCPUs (Intel Xeon).", "r²SCAN+U relaxation, 5 runs (spin-polarised): from 8.5 min (20 atoms, 150 k-points, 9 steps) to 28 min (40 atoms, 80 k-points, 7 steps) on 16 vCPUs (Intel Xeon), summing to 86 min.", "r²SCAN+U relaxation (80 atoms, 40 k-points, spin-polarised, 12 steps): 69 min on 32 vCPUs (Intel Xeon).", "r²SCAN+U single point with band energies, 2 runs (20 atoms, 480 k-points, spin-polarised): 4.5 min (bands at 226 k-points) and 4.9 min (bands at 20 k-points) on 16 vCPUs (Intel Xeon).", "r²SCAN+U single point with density of states (20 atoms, 80 k-points, 640-point k-mesh for the density of states, spin-polarised): 1.9 min on 16 vCPUs (Intel Xeon).", "r²SCAN+U+SOC single point with density of states (20 atoms, 80 k-points, 640-point k-mesh for the density of states): 19 min on 16 vCPUs (Intel Xeon).", "Together these used 93 vCPU-hours."]}}